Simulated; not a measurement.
{"formula": "Sr2Pd3AuSi4", "space_group": "P-4m2", "property": "Mössbauer parameters", "of": {"nucleus": "197Au"}, "method": {"name": "r²SCAN", "program": "dft", "known_error": "Those of linear gold(I) were 11 to 38% too small, and those of square-planar gold(III) up to 1.9 mm/s off, most of all where the measured one is near zero."}, "notes": ["Spin–orbit coupling is left out, which can move the gradients at and beside Au. In our tests it moved some heavy elements' by next to nothing, and Bi's in Bi₂Se₃ by over half.", "The line was fitted to shifts from −1.47 to +2.45 mm/s, so one outside that range may be further off."], "caution": "Some of these results are doubtful; see the notes after them.", "structure": {"cell": {"a": 4.344, "c": 9.957}, "sites": [["Sr", "2g", 0, 0.5, 0.2487], ["Pd", "1a", 0, 0, 0], ["Pd", "1b", 0.5, 0.5, 0], ["Pd", "1c", 0.5, 0.5, 0.5], ["Au", "1d", 0, 0, 0.5], ["Si", "2g", 0, 0.5, 0.6315], ["Si", "2g", 0, 0.5, 0.8788]], "relaxed_in": "r²SCAN", "starting_structure": "a guess, made by putting other elements into another crystal's structure, and relaxing or resizing it with learned potentials"}, "values": {"sites": {"Au": {"isomer_shift_mm_per_s": null, "quadrupole_splitting_mm_per_s": 0.15}}}, "ground_state": {"method": "r²SCAN", "program": "dft", "energy_above_hull_meV_per_atom": 14, "magnetic_order": "none"}, "notes_on_the_results": {"notes": ["The parameters are for atoms at rest. Velocities are for the γ ray of 77.3 keV. The splitting has the sign of eQVzz, for the ground level's tabulated quadrupole moment Q of +547 mb (Stone, IAEA, INDC(NDS)-0833, 2021).", "At Au the isomer shift comes out as +2.99 mm/s.", "At Au, a coarser mesh of k-points changes the quadrupole splitting by 0.04 mm/s.", "So its gradient, in 10²¹ V/m², isn't given as a value: Vzz = +1.43 along c and η = 0.", "By Löwdin's projections in the DFT code, Au's d orbitals hold 9.55 electrons, and dxy + dx²−y² − (dxz + dyz)/2 − dz² is 0.00, with z along the axis of Vzz. These counts move charge from anions to cations, so they compare only between sites with like neighbours, and to about 0.03 electron. A positive imbalance makes Vzz more positive, but uneven p orbitals, which aren't counted, often outweigh it.", "The isomer shift is against a source in Pt, from the density at the nucleus by a straight line that is fitted to the measured shifts of 12 sites. It misses those by nearly a fifth of their range, so the shift isn't given as a value."]}, "run_times": {"this_property": ["r²SCAN single point with electric field gradients (10 atoms, 2,250 k-points): 2.2 min on 4 vCPUs (Intel Xeon).", "r²SCAN single point with electric field gradients on a coarser k-mesh as a check (10 atoms, 968 k-points): 42 s on 4 vCPUs (Intel Xeon).", "r²SCAN single point (10 atoms, 486 k-points): 42 s on 4 vCPUs (AMD EPYC).", "Together these used 15 vCPU-minutes."]}}